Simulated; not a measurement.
{"formula": "ZrTiN2", "space_group": "P4/mmm", "property": "vacancy", "of": {"defect": "Ti vacancy", "charge": 0}, "method": {"name": "r²SCAN supercell, relaxed in a fixed cell", "program": "dft", "known_error": "In 25 pure metals the vacancy's energy was 0.3 eV from the measured one on average and up to 1.1 eV off; no alloy or metallic compound was checked, and of magnetic compounds only two oxides, whose O vacancies were 0.3 and 0.9 eV too high."}, "notes": ["It is in a supercell of 68 atoms that repeats every 9.4 Å.", "In the compound the chemical potential of Ti is at most its element's, and wherever it is lower, the vacancy costs less by as much."], "caution": "The crystal's structure or ground state is in some doubt; see the notes after the results.", "structure": {"cell": {"a": 3.141, "c": 4.427}, "sites": [["Zr", "1a", 0, 0, 0], ["Ti", "1d", 0.5, 0.5, 0.5], ["N", "1b", 0, 0, 0.5], ["N", "1c", 0.5, 0.5, 0]], "relaxed_in": "r²SCAN", "starting_structure": "an ordered model of a disordered alloy, made by putting other elements into a structure from the Materials Project or the Crystallography Open Database and relaxing it with the learned potential PET-OMat"}, "values": {"formation_energy_with_its_atom_put_in_its_element_eV": 2.05, "the_same_with_no_atom_moved_eV": 3.22, "element_as": "ω-Ti (space group P6/mmm, lower in r²SCAN than its usual form)", "change_of_net_moment_muB": 0.0}, "ground_state": {"method": "r²SCAN", "program": "dft", "energy_above_hull_meV_per_atom": 87, "magnetic_order": "none"}, "notes_on_the_results": {"notes": ["Relaxing moves the nearest atoms: 6 N by 0.15 Å outwards on average.", "A learned potential (PET-OMat) gave DFT its first guess, and found no other low minimum by pushing the atoms around this vacancy.", "The remaining notes are on the crystal's structure and ground state.", "Another structure of this formula, one from the Materials Project in space group R-3m, lies 27 meV per atom below the crystal."]}, "run_times": {"this_property": ["The learned potential PET-OMat, relaxations of a supercell with a vacancy (67 atoms, 1 defect position): 35 s on 16 vCPUs (Intel Xeon).", "r²SCAN relaxation in a fixed cell (67 atoms, 3×3×3 k-mesh, 5 steps): 4 s on one H100 GPU.", "r²SCAN relaxation in a fixed cell (68 atoms, 3×3×3 k-mesh, 5 steps): 42 s on 16 vCPUs (AMD EPYC).", "r²SCAN single point, 3 runs: from 19 s (4 atoms, 3,570 k-points) to 76 s (67 atoms, 3×3×3 k-mesh, spin-polarised) on 16 vCPUs, summing to 2.5 min.", "r²SCAN single point (4 atoms, 459 k-points): 8 s on 4 vCPUs (AMD EPYC 9R45).", "r²SCAN single point, 2 runs (67 atoms): 3 s (3×3×3 k-mesh) and 7 s (210 k-points) on one H100 GPU.", "Together these used 62 vCPU-minutes and 14 s of an H100.", "Its runs, timed or not, include those on the perfect crystal, but not any shared ones behind its element's energy."]}}